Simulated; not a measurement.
{"formula": "CeMgCu2", "space_group": "P6_3/mmc", "property": "orbital make-up of the electronic states", "method": {"name": "r²SCAN, with Löwdin's projections of the states", "program": "our DFT code", "known_error": "In our tests on 61 crystals, our DFT code and VASP agreed within 0.05 eV on a centre and 1 point on a share nine times in ten, but another choice of orbitals often changes a share by 10 to 60% of itself, and typically moves a centre by 0.1 eV, or by 0.3 for an early metal's d and 0.7 for a metal's p."}, "notes": ["Our DFT code projects the states on free atoms' orbitals, made orthogonal by Löwdin's method, and our own script averages over energy, so counts and shares are approximate.", "The remaining notes are on the crystal's structure and ground state.", "r²SCAN leaves the 4f electron of trivalent Ce at the Fermi level, which can make an insulator a metal. A partly filled 4f shell has several states in r²SCAN, and a calculation can end in one that is up to 0.1 eV per atom above the lowest.", "r²SCAN can give a metal moments that are too large, or that the real one lacks, and can choose the wrong order."], "caution": "The crystal's structure or ground state is in some doubt; see the notes after the results.", "values": {"filled_shells": null, "shares_at_the_fermi_level_percent": null}, "structure": {"cell": {"a": 4.613, "c": 8.568}, "sites": [["Ce", "2c", "1/3", "2/3", 0.25], ["Mg", "2a", 0, 0, 0], ["Cu", "4f", "1/3", "2/3", 0.5842]], "relaxed_in": "r²SCAN", "starting_structure": "a calculated one from the Materials Project"}, "ground_state": {"method": "r²SCAN", "program": "our DFT code", "energy_above_hull_meV_per_atom": 19, "magnetic_order": "ferrimagnetic"}, "notes_on_the_results": {"notes": ["A run for this analysis departs from the ground state's: a moment differs by 0.19 μB. So one of the two isn't converged, or they are in different states. For that reason its figures, which follow, don't count as the crystal's values. Filled states per atom, of the shells that this analysis covers, with their centre, and in brackets their mean energies around the 10% and the 90% mark: Ce 5d, 3.0 electrons at −1.98 eV (−4.23 to −0.20); Ce 4f, 1.1 electrons at −0.32 eV (−1.91 to −0.07); Cu 3d, 9.7 electrons at −3.09 eV (−3.68 to −2.52). Energies are from the Fermi level, and states are counted down to −12 eV, or −17 for Ce 5d. A shell may have gaps between its marks, and a little weight in a distant band can pull either one far out. The d shell of Ce is wide enough to take in part of its neighbours' states, so its count can be too high.", "A run for this analysis departs from the ground state's: a moment differs by 0.19 μB. So one of the two isn't converged, or they are in different states. For that reason its figures, which follow, don't count as the crystal's values. States at the Fermi level, per eV and per atom of each element: Ce 5d 1.574, Ce 4f 1.395 and Cu 3d 0.102. So the states there are 38% Ce 5d, 34% Ce 4f, 5% Cu 3d and 23% in other orbitals. The d shell of Ce is wide enough to take in part of its neighbours' states, so its share can be too high. All the states, of both spins, per eV and atom: 1.032 at the Fermi level. Below it they average 1.220 over 0.3 eV and 0.638 over 1.5 eV, and above it 0.903 and 1.886. Within 1.5 eV of the Fermi level, and averaged over about 0.1 eV, that density is highest (5.25) at +1.45 eV. It is lowest (0.42) at the lower end of that range.", "The remaining notes are on the crystal's structure and ground state.", "Learned potentials relaxed some other structures of this formula and put them higher, and DFT didn't calculate them, so one may still be lower.", "A distortion to a lower symmetry shifts atoms by up to 0.01 Å, which is averaged out in the structure that is given."]}, "run_times": {"this_property": ["Our DFT code, r²SCAN single point with density of states (16 atoms, 8×8×8 k-mesh, 15×15×15 k-mesh for the density of states, spin-polarised): 17 min on 32 vCPUs (AMD EPYC).", "Our DFT code, r²SCAN single point with density of states (16 atoms, 12×12×12 k-mesh, 15×15×15 k-mesh for the density of states, spin-polarised): 25 min on 16 vCPUs (AMD EPYC).", "Together these used 16 vCPU-hours."]}}